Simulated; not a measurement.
{"formula": "MgGeO3", "space_group": "Pbca", "property": "doping limits", "method": {"name": "r²SCAN supercells of the charged native defects, at one k-point, corrected for their size, and set against HSE06's band edges", "program": "VASP 6.6.1, with our DFT code for the band edges and the permittivity, and pydefect 0.10.1 for the correction", "known_error": "Where two crystals' limits differed by 0.75 eV or more, the one with the lower value had reached the higher measured carrier density in 26 of 26 p-type pairs, mostly against three oxides, and 36 of 47 n-type ones, and in wide gaps the limits can be too hopeful by 0.7 eV or more."}, "notes": ["The limits are from vacancies of Mg, Ge and O; interstitial Mg, Ge and O; the antisites O on Mg, O on Ge, Mg on O, Ge on O, Ge on Mg and Mg on Ge. Of the sites of O, only three were calculated. Net charges are in brackets, with any spin. With its electrons paired, each is taken at its usual charges, or, if it has none, at growing charges of both signs, up to one that is too great for it, and beyond 4 only as far as its ions' full charges lead. Unpaired electrons are tried where one of those states has a level for them. A listed state needn't be the defect's stable one anywhere in the gap, and at a high charge may include carriers that the host traps beside it. The supercell has 160 atoms, and its images lie 10.4 Å apart. There, at one mean-value k-point, away from Γ, VASP relaxed 120 defect structures with PBEsol, and then, with r²SCAN, each defect's best at each charge that it held. A relaxation stops, often at its first step in the second functional, once it is predicted to gain under 4 meV more in the first or 8 meV in the second, and that gain is counted. One that runs out of steps may have up to 50 meV left. The size correction (after Kumagai and Oba) uses a static permittivity of 7.6 to 8.0 by axis.", "A limit is the Fermi level at which the first of these native defects costs nothing, and says nothing of whether a dopant dissolves or is shallow.", "Aligned by the mean electrostatic potential, HSE06's valence-band top lies 0.84 eV below r²SCAN's, and its conduction-band bottom 0.31 eV above r²SCAN's, whose gap is 3.84 eV with the supercell's settings. HSE06 can make a gap this wide too narrow, and both limits too hopeful. In our tests the limits were up to 0.7 eV too hopeful in main-group oxides and nitrides, and the gaps fell shortest in salts, while those of titanates and a tantalate were about right. The chemical potentials are bounded by the crystal's competing phases, calculated in our DFT code with r²SCAN at 0 K, and by O₂ at 1000 K and 1 bar, with free energies from CODATA and the NIST-JANAF tables. Any lower form of its own formula is ignored.", "The remaining notes are on the crystal's structure and ground state.", "A real form can lie above another if it is made at high pressure or temperature. DFT can also misrank two forms, as r²SCAN puts rutile above anatase, and hcp Co above bcc.", "The gap in r²SCAN is typically 20 to 30% too narrow, by our tests."], "caution": "The crystal's structure or ground state is in some doubt; see the notes after the results.", "values": {"host_band_gap_eV": 4.99, "p_type_limit_above_valence_band_eV": null, "n_type_limit_below_conduction_band_eV": null, "growth_for_these_limits": "the best for each doping"}, "structure": {"cell": {"a": 5.344, "b": 18.852, "c": 8.947}, "sites": [["Mg", "8c", 0.1506, 0.1233, 0.1569], ["Mg", "8c", 0.1583, 0.1222, 0.5115], ["Ge", "8c", 0.0406, 0.7293, 0.6547], ["Ge", "8c", 0.1939, 0.0278, 0.8398], ["O", "8c", 0.0195, 0.6791, 0.1596], ["O", "8c", 0.0335, 0.6871, 0.4853], ["O", "8c", 0.1283, 0.5557, 0.678], ["O", "8c", 0.1616, 0.1931, 0.7085], ["O", "8c", 0.1696, 0.5696, 0.988], ["O", "8c", 0.184, 0.5647, 0.3379]], "relaxed_in": "r²SCAN", "starting_structure": "a calculated one from the Materials Project"}, "ground_state": {"method": "r²SCAN", "program": "our DFT code", "energy_above_hull_meV_per_atom": 6, "magnetic_order": "none"}, "notes_on_the_results": {"notes": ["p-type limit: not settled, since a calculation gave no energy for interstitial Ge (4+) and Ge on Mg (2+), which might pin first. The structures that did settle put it at 1.19 eV or more, counted from the valence-band top into the gap. With the Fermi level at that value, the O vacancy (2+) costs nothing. This is with chemical potentials, counted from the elements at 0 K, of −5.15 eV for Mg, −3.28 eV for Ge and −1.10 eV for O, in equilibrium with O₂ gas at 1000 K and 1 bar and solid Mg₂GeO₄ from the Materials Project.", "In that growth, with the Fermi level at the valence-band top, the formation energies, in the order in which the donors would pin it, are −2.38 eV for the O vacancy (2+), −2.14 eV for interstitial Mg (2+), −2.84 eV for Mg on O (4+), −0.91 eV for Mg on O (3+, spin 1/2), −1.19 eV for Ge on O (4+), −0.28 eV for interstitial Ge (3+, spin 1/2), 0.00 eV for Mg on O (2+), 1.16 eV for Ge on O (3+, spin 1/2), 1.22 eV for interstitial Ge (2+), 1.21 eV for the O vacancy (+, spin 1/2), 3.37 eV for Ge on O (2+), 5.14 eV for O on Mg (+, spin 1/2) and 6.12 eV for O on Ge (+, spin 1/2). Around the O vacancy (2+), one Ge atom nearby moves 1.2 Å away from the site, and then has 4 O at 1.72 to 1.89 Å.", "n-type limit: not settled, since a calculation gave no energy for the Ge vacancy (4−), which might pin first. The structures that did settle put it at 0.09 eV or more, counted from the conduction-band bottom into the gap. With the Fermi level at that value, the Mg vacancy (2−) costs nothing. This is with chemical potentials, counted from the elements at 0 K, of −3.51 eV for Mg, 0.00 eV for Ge and −2.74 eV for O, in equilibrium with elemental Ge and solid Mg₂GeO₄ from the Materials Project.", "In that growth, with the Fermi level at the conduction-band bottom, the formation energies, in the order in which the acceptors would pin it, are −0.18 eV for the Mg vacancy (2−), 0.19 eV for Mg on Ge (2−), 0.38 eV for interstitial O (2−), 1.32 eV for O on Mg (4−), 3.26 eV for O on Mg (3−, spin 1/2), 4.20 eV for O on Mg (2−), 8.75 eV for O on Ge (4−), 4.54 eV for Ge on O (2−), 2.28 eV for interstitial O (−, spin 1/2), 2.34 eV for Mg on Ge (−, spin 1/2), 8.62 eV for O on Ge (3−, spin 1/2), 2.94 eV for the Mg vacancy (−, spin 1/2), 7.84 eV for O on Ge (2−), 5.02 eV for Ge on O (−, spin 1/2), 6.31 eV for O on Mg (−, spin 1/2) and 9.24 eV for O on Ge (−, spin 1/2). Where a defect costs more at a greater charge, by these energies it never takes that charge with the Fermi level in the gap. Around the Mg vacancy (2−), its 6 nearest O (at first 2.01 to 2.26 Å away) move by up to 0.5 Å outwards.", "O on Mg (2+), O on Ge (2+), Ge on O (6+) and Ge on O (5+) are left out, since each doesn't hold that charge here, and takes electrons from the valence band or from distant atoms. O on Ge (6−), O on Ge (5−), Mg on O (2−), Mg on O (−), Ge on O (4−) and Ge on O (3−) are left out, since each doesn't hold that charge here, and gives electrons to the conduction band or to distant atoms. Whether a defect holds a charge was tested only in PBEsol or r²SCAN, so a state that is left out might be held with the Fermi level between r²SCAN's band edge and HSE06's. One of the runs for each of O on Mg (2−), O on Ge (2−) and Ge on O (2−) gave no usable energy, so a cheaper form may have been missed.", "The remaining notes are on the crystal's structure and ground state.", "The crystal lies 6 meV per atom above another structure of this formula, a measured one (COD 9000963) in space group C2/c."]}, "run_times": {"this_property": ["Our DFT code, r²SCAN single point (80 atoms, 12 k-points): 13 s on 16 vCPUs (AMD EPYC).", "Our DFT code, HSE06 single point (80 atoms, 8 k-points): 3.9 min on 32 vCPUs (AMD EPYC).", "Our DFT code, r²SCAN single point with band energies (80 atoms, 24 k-points, bands at 4 k-points): 32 s on 16 vCPUs (AMD EPYC).", "Our DFT code, r²SCAN DFPT Γ-point phonons, permittivity and Born charges with their ground state (80 atoms, 12 k-points, further k-points of its own for the field's response): 18 min on 16 vCPUs (Intel Xeon).", "pydefect, finite-size charge corrections, 143 runs: 2 to 4 s each on 4 vCPUs, summing to 6.4 min.", "Our DFT code, r²SCAN DFPT permittivity and Born charges with their ground state (80 atoms, 12 k-points, further k-points of its own for the field's response): 1.8 min on 16 vCPUs (AMD EPYC).", "Our DFT code, RPA@r²SCAN dielectric matrix at one q-point with its ground state (80 atoms, 2 k-points, 3,760 empty bands, 100 eV screening cutoff): 11 min on 16 vCPUs (AMD EPYC).", "Our DFT code, DD-RSH-CAM single point (80 atoms, 8 k-points): 5.7 min on 32 vCPUs (AMD EPYC).", "Its runs, timed or not, include those on the perfect crystal, and any on an element, but not those behind its hull of competing phases."]}}